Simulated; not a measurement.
{"what": "Modifying a surface, as before an etch: H replaced by F, on 4H-SiC(000-1), with one H on each top C atom", "coverage": "1 exchange in the cell, which is 1.0 per nm², or 1/12 for each (1×1) cell of the unreconstructed face", "series": "The coverage changes, through 1, 3, 6, 9 and 12 in the cell.", "method": "Plane-wave PAW DFT in our DFT code, with a smooth cutoff centred on 570 eV, a Γ-centred 3×3 mesh, a dipole correction, and Gaussian smearing of 0.02 eV, extrapolated to zero. Slabs and gases were relaxed in r²SCAN+rVV10. RPBE, rev-vdW-DF2 and HSE06 are single points on the r²SCAN+rVV10 structures and lattice, and of those only rev-vdW-DF2 has dispersion. The cell keeps the untreated lattice, so a modified layer can be strained. Energies have no zero-point, thermal or spin–orbit terms, and none is a barrier. Each slab's energy had a search for lower electronic states, spin-polarised ones included (a lighter one in HSE06). Each gas is the lowest of a few shapes, in each functional's own lowest spin, which needn't be the measured ground state.", "starting_surface": "C₄₈H₂₄Si₄₈, over 98.3 Å². The slab was cut from the bulk crystal, with 4 bilayers and an H-capped back. The lowest bilayer and its H are held. It ends on a hexagonally stacked bilayer, which is one of this polytype's two sorts of terrace.", "search": "Basin hopping with short anneals, on the learned potentials PET-MAD-XS and PET-MAD-S (1.6), which have no spin, tried 5,489 structures, with the added atoms on the surface, in its bonds and beneath it. The lowest structures with other added elements were also tried here, first on a learned potential. The surface's own atoms could move, but none was added or lost beyond the exchange, which fixes only the net composition. A structure didn't count if a molecule had come off (but for a hydride that hydrogen bonds hold), if two like added atoms had bonded, if one lay among the held atoms, or if it stood over 6 Å above the starting top. DFT calculated 2 of them and relaxed 2, with PET-MAD-S choosing the optimiser's steps. The lowest in this cell needn't be the real surface's form, nor one that it can reach.", "known_errors": "This kind's check against measurements passed for structures, and missed for energies and levels. In r²SCAN+rVV10, 25 bond lengths of adatoms on metals, Si and Ge were off by a mean 1.3% (0.03 Å), and the commonest site was right in all 30 layers, though for I on Ni(100) the lowest structure was a rebuilt one, and not the measured overlayer. It overbound H, O, Cl and I on metals by a mean 12% of the bond to the free atom (0.41 eV in 14 cases, against a mark of 8%), and by 28% in the four with a halogen. On those 14, rev-vdW-DF2 erred by 12% and RPBE by 5%. They take the lowest calculated coverage, which can be below the measured one. In r²SCAN+rVV10, eight changes of a work function, ionisation energy or electron affinity were off by a mean 38% (0.51 eV, against a mark of 25%), and 11 of 12 measured signs were right. The largest error was 87% (2.6 eV), for O on diamond, where the search found a rebuilt layer that the real surface needn't have. No binding energy was checked on a semiconductor. Against nine measured enthalpies of reactions among main-group gases, the bare electronic energies were off by a mean 2% (0.16 eV) in r²SCAN+rVV10, 8% in RPBE, 5% in rev-vdW-DF2 and 2% in HSE06. Against four of tungsten's fluorides, which also lack spin–orbit coupling, r²SCAN+rVV10 overbound by a mean 7% (0.9 eV). Removal energies haven't been checked against measurements, and aren't etch rates. They can jump by several eV between coverages, with how well the hole heals. Of about 1,600 whose remaining atoms another calculation also reached, a fifth were over 10% lower with the rest in its lowest known form. RPBE's removal energies can be far below the others'. In one test each on Si, TiN and HfO₂, relaxing the slabs in RPBE at its own volume raised them by 1, 5 and 19% (up to 0.65 eV), which closed under a fifth of that difference. A second search, twice as hard and from another seed, ended over 0.05 eV a cell above or below the first in 3 of 78 plain overlayers, and in 33 of 76 rebuilt layers. Those 33 differed by a median 3% of the mean reaction energy (0.04 eV), and four by over 10%. On the same structures and one k-point, VASP differed from our DFT code by a mean 0.7% in both 173 reaction energies (0.01 eV) and 100 removal energies (0.03 eV).", "lowest_structure_in_r²SCAN+rVV10": "The added atoms lie on the surface, and break none of its back bonds.", "reaction_energies_eV (negative is downhill)": [{"reaction": "H(surface) + HF(g) → F(surface) + H₂(g)", "mean_from_the_starting_surface": {"r²SCAN+rVV10": 1.38, "RPBE": 1.44, "rev-vdW-DF2": 1.26, "HSE06": 1.58}, "methods_on_its_sign": "they agree"}, {"reaction": "H(surface) + 1/2 F₂(g) → F(surface) + 1/2 H₂(g)", "mean_from_the_starting_surface": {"r²SCAN+rVV10": -1.43, "RPBE": -1.26, "rev-vdW-DF2": -1.45, "HSE06": -1.33}, "methods_on_its_sign": "they agree"}], "taking_off_an_atom": {"about": "The energy to take one atom of the surface into the gas, alone or with ligands from within 5 Å. PET-MAD-S ranked up to 12 unlike atoms that have enough within that reach, mostly with only their own and the nearest others, and DFT relaxed what the easiest of those left behind. That had no further search, so each value is an upper bound on its reaction's energy in this cell. A lone atom was taken from a modified site. Bonds and moves are net changes, since a like atom can drop into the hole. Only these products were tried.", "from_the_starting_surface": [{"leaves_as": "Si(g)", "its_unpaired_electrons_in_r²SCAN+rVV10": 2, "energy_eV": {"r²SCAN+rVV10": 12.43, "RPBE": 11.65, "rev-vdW-DF2": 12.36, "HSE06": 12.65}, "methods_on_the_sign": "they agree", "bonds_cut": {"C–Si": 4}, "atoms_tried": 1, "largest_move_of_the_rest_Å": 0.59, "with_the_rest_in_its_lowest_known_form": {"about": "Another calculation reached a lower structure of the remaining atoms, by taking SiH₄ off the surface with added H (4 in the cell). Getting there from this one may take several hops, which weren't calculated.", "energy_eV": {"r²SCAN+rVV10": 11.87, "RPBE": 10.19, "rev-vdW-DF2": 10.94, "HSE06": 11.71}}}]}, "the_modified_layer": {"about": "All in r²SCAN+rVV10, as means over each group. For the surface's own atoms, two numbers are the values before and after the modification. Bonds are judged by distance. A back bond joins two of the starting surface's atoms, other than H and terminal groups, and counts as broken once it's 25% longer or another atom has gone into it. ICOHP (more negative for a stronger covalent bond, and not a bond energy) and the bond order ICOBI come from our DFT code's own, still provisional projection, and compare only between bonds of the same elements. Bader's charges are left out where their basins are in doubt. Löwdin's depend on the projection, and show only trends.", "added_atoms": [{"atoms": "1 F, bonded to 1 C", "height_over_those_Å": 1.46, "Bader_charge_e": -0.65, "Löwdin_charge_e": -0.33, "F–C": {"length_Å": 1.461, "ICOHP_eV": -9.25, "ICOBI": 0.81}}], "lowest_and_highest_added_atom_over_the_starting_top_Å": [0.33, 0.33], "mean_distance_to_the_nearest_like_added_atom_Å": {"F": 10.65}, "the_surface's_atoms": [{"atoms": "1 C, bonded to 1 F of the added atoms", "rise_Å": -0.03, "Bader_charge_e": [-2.19, -1.6], "change_of_Löwdin_charge_e": 0.5, "back_bonds_an_atom": {"before": 3.0, "kept": 3.0}, "kept_back_bonds": {"to": "Si", "length_Å": [1.873, 1.887], "ICOHP_eV": [-7.27, -7.16], "ICOBI": [0.843, 0.819]}}], "broken_back_bonds_in_the_cell": 0}, "levels_eV": {"about": "The edges are the highest filled and lowest empty levels on the mesh, from the vacuum over the top face. The whole slab's are often states of its untreated back, so the upper half's take only levels with a third or more of their weight above about the starting slab's middle, and can jump by 1 eV or more as a level crosses that share. They are a thin slab's, which may be surface states, and aren't the bulk's ionisation energy or electron affinity.", "edges": {"r²SCAN+rVV10": {"before": {"whole_slab": [-4.09, -1.16], "upper_half": [-4.09, -1.16]}, "after": {"whole_slab": [-4.5, -1.63], "upper_half": [-4.5, -1.63]}}, "HSE06": {"before": {"whole_slab": [-4.46, -0.96], "upper_half": [-4.46, -0.96]}, "after": {"whole_slab": [-4.88, -1.44], "upper_half": [-4.88, -1.44]}}}, "rise_of_the_vacuum_level_over_the_held_atoms'_potential": {"r²SCAN+rVV10": 0.41, "RPBE": 0.4, "rev-vdW-DF2": 0.4, "HSE06": 0.43}}, "other_structures": {"others_that_r²SCAN+rVV10_relaxed_to_within_0.01_to_0.2_eV_a_cell": 0, "some_with_other_sites_or_bonds (which needn't be the next lowest)": [{"r²SCAN+rVV10_energy_above_this_one_eV_a_cell": 0.72, "added_atoms": "1 F bonded to 1 Si. Broken bonds of the surface's own: 1. New ones: 1."}]}, "structure": {"about": "Relaxed in r²SCAN+rVV10, in Cartesian Å, and without its 72 deepest atoms.", "cell": [[10.652, 0.0, 0.0], [-5.326, 9.225, 0.0], [0.0, 0.0, 30.0]], "added": ["F 2.66 4.61 13.07"], "others": ["H -2.66 7.69 12.74", "H 7.99 1.54 12.74", "H 0.01 3.08 12.74", "H 0.01 6.15 12.74", "H 2.66 7.67 12.74", "H 2.66 1.55 12.74", "H 5.32 6.14 12.74", "H 5.32 3.09 12.74", "H 5.32 0.00 12.74", "H -2.66 4.61 12.74", "H 5.32 9.22 12.74", "C 2.66 7.69 11.64", "C 0.00 3.07 11.64", "C 0.00 6.15 11.64", "C 2.66 1.54 11.64", "C 5.33 6.15 11.64", "C 5.33 3.08 11.64", "C -2.66 7.69 11.64", "C 7.99 1.54 11.64", "C -2.66 4.61 11.64", "C 5.32 9.22 11.64", "C 5.32 0.00 11.64", "C 2.66 4.61 11.61", "Si -0.89 7.69 11.05", "Si 7.10 0.00 11.05", "Si -3.55 6.15 11.05", "Si -3.55 9.22 11.05", "Si 7.10 3.07 11.05", "Si 9.76 1.54 11.05", "Si 4.44 7.69 11.05", "Si -0.89 4.61 11.05", "Si 4.44 1.54 11.05", "Si 1.76 3.06 11.03", "Si 1.76 6.17 11.03", "Si 4.46 4.61 11.03", "C -0.89 7.69 9.15", "C 1.78 0.00 9.15", "C 1.78 9.22 9.15", "C 7.10 3.07 9.15", "C 7.10 6.15 9.15", "C -0.89 1.54 9.15", "C -0.89 4.61 9.15", "C 4.44 7.69 9.15", "C 4.44 1.54 9.15", "C 1.78 3.08 9.15", "C 1.78 6.15 9.15", "C 4.44 4.61 9.15"]}, "run_times": ["r²SCAN+rVV10 relaxation of the starting surface in our DFT code, with other functionals' single points (120 atoms): 1,054 s on 16 vCPUs (Intel Xeon).", "r²SCAN+rVV10 relaxations of a gas in our DFT code, with other functionals' single points, 4 runs (1 to 2 atoms): 29 to 1,851 s each on 8 vCPUs (AMD EPYC).", "relaxations with the treatment undone, on the learned potential PET-MAD-S (1.6): 92 s on 16 vCPUs (AMD EPYC).", "r²SCAN+rVV10 relaxations of the surfaces that products leave behind, in our DFT code, with other functionals' single points (119 atoms): 2,658 s on 16 vCPUs (Intel Xeon).", "HSE06 single points in our DFT code, from r²SCAN+rVV10's states, 2 runs (120 atoms): 36 to 54 s each on one H100.", "basin hopping on the learned potentials PET-MAD-XS and PET-MAD-S (1.6), 2 runs (120 atoms): 1,643 to 2,041 s each on 16 vCPUs (AMD EPYC, Intel Xeon).", "r²SCAN+rVV10 relaxations of a coverage's candidates in our DFT code, with other functionals' single points (120 atoms): 1,401 s on 16 vCPUs (Intel Xeon).", "relaxations with a learned potential, and not DFT, 2 runs (120 atoms): 1 s each on one shared H100.", "a look for atoms to remove, on the learned potential PET-MAD-S (1.6): 2 s on 16 vCPUs (Intel Xeon)."]}